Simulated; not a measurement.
{"formula": "MgZnTe2", "space_group": "Cm", "property": "electronic permittivity and Born charges", "method": {"name": "HSE06 perturbation theory, with the ions held, on the structure from r²SCAN+rVV10", "program": "dft", "known_error": "In our tests of HSE06 on 19 crystals without moments, the electronic permittivity was typically 2% from the measured one, and at worst 35% too low."}, "notes": ["The indices and the reflectance, at normal incidence, hold well below the gap and above the vibrations, and the polarisability is by Clausius and Mossotti's relation. A single permittivity is a mean over directions, and the single index and the reflectance follow from the mean electronic permittivity. The principal indices are listed lowest first, and the birefringence is their spread.", "Tensors have x along a and y in the plane of a and b, and a Born tensor is that of the atom at its site's listed position, with a row for each direction of the field. An element's sites are numbered in the structure's order.", "The structure's stability wasn't tested in HSE06.", "The values leave out spin–orbit coupling.", "The remaining notes are on the crystal's structure and ground state.", "The gap in r²SCAN+rVV10 is typically 20 to 30% too narrow, by our tests.", "With spin–orbit coupling a gap in r²SCAN+rVV10 is usually too narrow, so it needn't be nearer the real one than the gap without."], "caution": "Some of these results are doubtful; see the notes after them.", "values": {"electronic_permittivity": 6.01, "refractive_index": 2.45, "principal_refractive_indices": [2.427, 2.455, 2.472], "birefringence": 0.046, "reflectance_below_the_gap": 0.177, "electronic_polarisability_Å3_per_formula_unit": 18.3, "electronic_permittivity_tensor": [[6.1, 0, 0.05], [0, 6.03, 0], [0.05, 0, 5.9]], "born_charges_e": [{"site": "Mg1", "mean": 1.93, "tensor": [[1.77, 0, 0.13], [0, 1.77, 0], [0.12, 0, 2.24]]}, {"site": "Mg2", "mean": 1.93, "tensor": [[1.94, 0, 0.04], [0, 1.75, 0], [0.03, 0, 2.08]]}, {"site": "Zn1", "mean": 2.02, "tensor": [[2.28, 0, -0.04], [0, 2.11, 0], [-0.02, 0, 1.68]]}, {"site": "Zn2", "mean": 2.03, "tensor": [[2.09, 0, 0.06], [0, 2.14, 0], [0.05, 0, 1.85]]}, {"site": "Te1", "mean": -1.97, "tensor": [[-1.8, 0, -0.09], [0, -2.15, 0], [-0.08, 0, -1.98]]}, {"site": "Te2", "mean": -2.01, "tensor": [[-2.11, 0, -0.07], [0, -2.11, 0], [-0.06, 0, -1.8]]}, {"site": "Te3", "mean": -1.98, "tensor": [[-2.27, 0, -0.01], [0, -1.74, 0], [-0.02, 0, -1.94]]}, {"site": "Te4", "mean": -1.94, "tensor": [[-1.91, 0, -0.01], [0, -1.78, 0], [-0.03, 0, -2.14]]}]}, "structure": {"cell": {"a": 16.352, "b": 4.411, "c": 7.682, "beta": 117.47}, "sites": [["Mg", "2a", 0, 0, 0], ["Mg", "2a", 0.2435, 0, 0.9087], ["Zn", "2a", 0.4933, 0, 0.4899], ["Zn", "2a", 0.7493, 0, 0.4176], ["Te", "2a", 0.0528, 0, 0.7055], ["Te", "2a", 0.3096, 0, 0.3157], ["Te", "2a", 0.5658, 0, 0.2431], ["Te", "2a", 0.8096, 0, 0.8002]], "relaxed_in": "r²SCAN+rVV10", "starting_structure": "a calculated one from the Alexandria database"}, "ground_state": {"method": "r²SCAN+rVV10", "program": "dft", "energy_above_hull_meV_per_atom": 23, "magnetic_order": "none"}, "notes_on_the_results": {"notes": ["Those differ slightly, which adds to the error of any difference between the runs, and can by itself fail a check.", "The field's k-mesh was a little too coarse. So HSE06's response is corrected by two thirds of the change that r²SCAN shows from that mesh to a converged one, since HSE06's electronic permittivity changed by about that share in our tests. Uncorrected, the mean electronic permittivity is 5.84.", "The remaining notes are on the crystal's structure and ground state.", "Another structure of this formula, one from Alexandria in space group I-42d, lies 7 meV per atom below the crystal."]}, "run_times": {"this_property": ["HSE06 single point (8 atoms, 24 k-points): 10 s on 16 vCPUs (AMD EPYC).", "HSE06 DFPT permittivity and Born charges with their ground state (8 atoms, 24 k-points): 16 min on 16 vCPUs (Intel Xeon).", "r²SCAN DFPT permittivity and Born charges with their ground state (8 atoms, 24 k-points): 4.2 min on 4 vCPUs (Intel Xeon).", "r²SCAN DFPT permittivity and Born charges with their ground state (8 atoms, 60 k-points, 270-point k-mesh for the density and further k-points of its own for the field's response): 78 s on 16 vCPUs (AMD EPYC).", "Together these used 4.8 vCPU-hours."]}}